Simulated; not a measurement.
{"formula": "Lu", "space_group": "P6_3/mmc", "property": "the elastic constants, and the bulk, shear and Young's moduli, in a hybrid", "method": {"name": "small strains in a hybrid, starting from the crystal as relaxed in r²SCANh", "program": "dft", "run_in": "r²SCANh", "in_general": "The crystal is strained slightly along each independent direction, in the hybrid that relaxed it and its own magnetic order. Each cell's atoms are relaxed on a coarse k-mesh, and r²SCAN's change of stress on a fine one corrects for that, except in a magnetic or correlated insulator, or where a strain nearly closes r²SCAN's gap. The moduli are Hill's means at 0 K. The DFT code relaxes the crystal and each strained cell's atoms, and gives the stresses. Our own scripts combine them and fit the constants."}, "caution": "Some of these results are doubtful; see the notes after them.", "structure": {"cell": {"a": 3.494, "c": 5.633}, "sites": [["Lu", "2c", "1/3", "2/3", 0.25]], "relaxed_in": "r²SCANh", "starting_structure": "a measured one from the Crystallography Open Database"}, "values": {"bulk_modulus_in_GPa": 50, "shear_modulus_in_GPa": 40, "Young's_modulus_in_GPa": 95}, "notes_on_the_results": {"notes": ["The DFT code strained the relaxed crystal in r²SCANh. Its largest moment is 0.37 μB. Its stresses are corrected for a coarse k-mesh by runs of r²SCAN. r²SCAN has next to no gap there, so that correction is rough. With unscreened exchange a metal's shear constants may be further off. HSE06 is poor for d metals. In a magnetic alloy or element, r²SCANh has several states of the d orbitals, and one of lower symmetry may lie below this one. In our tests in HSE06 one did in four of eight such metals, by 0.04 to 0.21 eV per atom.", "Elastic constants in GPa (atoms relaxed under strains of about 2%, x along a and y in the plane of a and b): C₁₁ = 105, C₁₂ = 34.4, C₁₃ = 12.8, C₃₃ = 121, C₄₄ = 39.0.", "A polycrystal, by Hill's mean: bulk modulus 49.9 GPa, shear modulus 40.1 GPa, Young's modulus 94.8 GPa, Poisson's ratio 0.18.", "With 1,176 k-points on the coarse mesh in place of 847, the bulk and shear moduli are 50.0 and 39.8 GPa, and single strains' stiffnesses move by up to 1%.", "Held at the hybrid's lattice and not its own, and with its atoms relaxed, r²SCAN gives a bulk modulus of 46.2 GPa and a shear modulus of 35.7 GPa."], "on_the_method": {"caveats": ["The DFT code strained the relaxed crystal in r²SCANh. Its largest moment is 0.37 μB. Its stresses are corrected for a coarse k-mesh by runs of r²SCAN.", "With 1,176 k-points on the coarse mesh in place of 847, the bulk and shear moduli are 50.0 and 39.8 GPa, and single strains' stiffnesses move by up to 1%.", "r²SCAN has next to no gap there, so that correction is rough. With unscreened exchange a metal's shear constants may be further off. HSE06 is poor for d metals. In a magnetic alloy or element, r²SCANh has several states of the d orbitals, and one of lower symmetry may lie below this one. In our tests in HSE06 one did in four of eight such metals, by 0.04 to 0.21 eV per atom."]}}, "run_times": {"this_calculation": ["r²SCAN relaxation in a fixed cell for the elastic constants, 5 runs (2 atoms, 7,935 k-points, spin-polarised): from 20 s (1 step) to 4.7 min (3 steps) on 16 vCPUs, summing to 9.3 min.", "r²SCANh relaxation in a fixed cell for the elastic constants, 5 runs (2 atoms, 847 k-points, spin-polarised, 1 step): 2.3 to 8.3 min each on 16 vCPUs, summing to 21 min.", "r²SCAN single point for the elastic constants, 12 runs (2 atoms, spin-polarised): from 27 s (847 k-points) to 2.5 min (7,935 k-points) on 4 vCPUs (Intel Xeon), summing to 17 min.", "r²SCAN single point for the elastic constants, 2 runs (2 atoms, 7,935 k-points, spin-polarised): 78 s to 2.2 min each on 16 vCPUs.", "r²SCANh single point for the elastic constants, 4 runs (2 atoms, 1,176 k-points, spin-polarised): 2.7 to 10 min each on 16 vCPUs, summing to 22 min.", "Together these used 16 vCPU-hours."]}}